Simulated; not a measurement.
{"film": "amorphous InGaZnO₄ of low density (5.24 g/cm³)", "defect": "an oxygen vacancy", "method": "Plane-wave PAW DFT in VASP 6.6.1, with the potentials In_d, Ga_d_GW, Zn, O and H, at 450 eV, in a periodic amorphous cell of about 72 metal atoms, made self-consistent at the one k-point (¼, ¼, ¼). Each run begins with a rough one in PBEsol, which in a charged cell gives a BRMIX warning, as it starts from neutral atoms. Every run is a single point at a structure that r²SCAN relaxed in our DFT code, in a cell that a learned potential had quenched. A defect's structure is a minimum from a search about one site. It needn't be the lowest there, nor its charge the stable one. The cell has one defect for about 100 O, and a uniform background cancels any charge. Its O are matched to the perfect film's by the least movement, which also names any vacant site, and a distance from the defect is from the nearest of that site and its H. r²SCAN and LAK are meta-GGAs, and HSE06 is a screened hybrid. A shift is a core electron's binding energy, as XPS sees it, less its element's mean in the perfect cell. An initial-state shift has no hole, and is that of the depth of r²SCAN's 1s level, for the metals too. A shift with the hole comes from the cost in total energy of taking an electron from one atom's O 1s, In 3d, Ga 2p or Zn 2p shell and out of the cell, while the valence electrons relax, without spin, and the atoms and the other core electrons are held. That cost less the 1s level's depth is set against its mean over eight O, or two atoms of that metal, drawn at random from the perfect cell, and the difference is added to the initial-state shift. A defect's cell is aligned with the perfect one on the levels of the half of the atoms that lie furthest from the defect. The atoms described are any hydroxyl's O, the nearest metal to any H on metal and, where electrons are trapped, the nearby metal or pair of metals whose spheres gain most s electrons in r²SCAN. Beside an H, those must also match the metals that hold the electrons in our DFT code. If that leaves no O or no metal, the most changed one is added, which is that within 4 Å whose 1s level the defect moves most, up or down. In, Ga and Zn count as bonded to O within 2.65, 2.35 and 2.5 Å, and to H within 2.45, 2.2 and 2.25, and H to O within 1.3.", "film's_making": "The film is modelled by 8 cubic, periodic and stoichiometric cells of 168 atoms, with no surface and no hydrogen of their own. A learned potential cooled each from a melt, at 10 K/ps from 1,900 to 700 K, in a swollen box that it then released, which left it less dense, with wider voids. r²SCAN relaxed the cells to zero pressure, though a cube keeps a shear stress of about 1 GPa, and aged them: it put a vacancy (neutral, and +2) or a proton at each O, or a hydride beside each metal atom, relaxed, undid that and relaxed again, and kept any form that was over 0.04 eV lower with no O–O or metal–metal bond. A wider search can still find lower ones. A sputtered or ALD film isn't made so, and its structure may differ.", "known_errors": "An initial-state shift can have the wrong sign beside a defect: in our first 450 or so defects, r²SCAN's hole added 0.4 to 1.0 eV at a hydroxyl, and took 0.3 to 1.0 eV from a metal with trapped electrons, 0.2 ± 0.1 from a hydride's metal and 0.1 ± 0.2 from an O beside a vacancy. Beside a charged defect that was alone, with no free carriers, the shifts would be roughly 0.2 eV higher for each positive charge and lower for each negative one, which can be 100% of them, and that isn't added. The few drawn atoms leave the zero of the shifts with a hole unsure by about 0.04 eV, or 8% of a shift of 0.5 eV. In five defects' cells, a cutoff of 600 eV or four k-points moved r²SCAN's shifts by at most 0.01 eV, or 2% of their mean size. Between gases, such shifts were within about 5% of those of PySCF with all electrons, though each metal had only two or three gases. No larger cell was tried, and no second code has repeated a film.", "lab_check": "Against hydroxyls' measured O 1s shifts in eight crystalline hydroxides and oxyhydroxides, r²SCAN's were 14% (0.16 eV) off on average, mostly too small, which passes our bar of 25%. LAK's and HSE06's were 12% off. In amorphous InGaZnO₄, ZnGa₂O₄ and ZnAl₂O₄, seven separations of O 1s from a metal's line, less the same in that metal's own oxide, were 92% (0.23 eV) off in r²SCAN, which misses that bar, though the sources themselves scatter by 0.1 to 0.3 eV. The shifts of metal–metal bonds in GaSe and InSe had the right sign and were 33% too small, but are too few for a test. No shift at a vacancy or a hydride was checked.", "series": "XPS shifts: oxygen vacancies in amorphous InGaZnO₄ of low density (5.24 g/cm³)", "cell": {"name": "cell 3, site 156", "atoms_with_no_defect": "In24 Ga24 Zn24 O96", "side_Å": 13.47, "film's_density_g/cm³": 5.24}, "charge": "+2", "metals_about_the_vacant_site_in_the_perfect_film": "Ga2Zn", "atoms_within_4_Å_of_the_defect_or_described_below,_by_their_numbers_in_this_cell,_xyz_in_Å": "the vacant site: 0.00 0.00 0.00; Zn 61: 0.47 -0.11 1.60; O 127: 0.96 -1.66 0.37; O 103: -1.50 0.72 1.81; O 152: 2.11 1.06 1.04; Ga 31: 1.65 -1.59 -1.33; Ga 27: -2.62 0.80 0.32; O 120: -2.02 1.87 -1.03; O 76: -2.81 -0.89 -0.40; O 73: 0.20 -1.96 -2.39; O 92: 2.91 -0.29 -1.68; Ga 40: 2.20 2.84 0.59; O 77: 1.24 0.03 3.42; Ga 45: 0.95 -3.33 1.22; O 160: 0.62 3.66 0.47; O 150: 0.33 -2.59 2.78; In 18: -0.88 3.61 -0.97", "about_this_form": ["The film doesn't go back once this defect is undone, so its changes include a lasting rearrangement."], "atoms": [{"line": "O 1s of atom 103", "is": "the most changed O within 4 Å", "neighbours_(and_how_many_O_each_metal_has)": "Ga at 1.87 Å (4 O), In at 2.06 Å (4 O), Zn at 2.14 Å (4 O)", "from_the_defect_Å": 2.46, "in_the_perfect_film": "Ga at 1.88 Å (4 O), In at 1.99 Å (4 O), Zn at 2.01 Å (4 O)", "moved_from_there_Å": 0.33, "initial-state_shift_in_r²SCAN_eV": 1.15, "of_which_the_change_from_the_perfect_film_eV": 0.52, "shift_with_the_hole_eV": {"r²SCAN": 0.92, "LAK": 0.95, "HSE06": 1.0}}, {"line": "Zn 2p of atom 61", "is": "the most changed metal within 4 Å", "neighbours": "O at 1.98, 2.04, 2.09 and 2.14 Å; nearest metal Zn at 2.90 Å", "from_the_defect_Å": 1.67, "in_the_perfect_film": "O at 1.92, 1.95, 2.00 and 2.01 Å; nearest metal Ga at 2.83 Å", "moved_from_there_Å": 0.67, "initial-state_shift_in_r²SCAN_eV": 0.67, "of_which_the_change_from_the_perfect_film_eV": 0.47, "shift_with_the_hole_eV": {"r²SCAN": 0.84, "LAK": 0.9, "HSE06": 0.88}}], "other_atoms_within_4_Å": {"columns": "the atom (and its neighbours), its distance from the defect in Å, its initial-state shift in r²SCAN, and the change in that from the perfect film, in eV", "rows": ["O 127 (Ga2Zn, was InGa2) 1.95 0.51 0.47", "O 152 (InGaZn2) 2.58 0.15 0.18", "Ga 31 (4 O) 2.65 0.11 0.25", "Ga 27 (4 O) 2.76 0.41 0.28", "O 120 (In2Ga) 2.94 -0.12 0.05", "O 76 (InGa2) 2.97 0.57 0.28", "O 73 (In2Ga, was In2GaZn) 3.10 -0.19 0.03", "O 92 (InGaZn) 3.37 0.28 0.29", "Ga 40 (4 O) 3.64 -0.07 0.00", "O 77 (InZn3) 3.64 0.20 -0.13", "Ga 45 (4 O) 3.67 0.30 0.29", "O 160 (In2Ga) 3.74 0.26 -0.05", "O 150 (InGa2) 3.82 0.00 -0.17", "In 18 (5 O) 3.84 -0.06 0.06"]}, "initial-state_shifts_in_r²SCAN_of_the_cell's_95_O": {"mean_change_from_the_perfect_film_of_the_10_within_4_Å_eV": 0.15, "greatest_eV": {"here": 1.15, "at_the_same_sites_in_the_perfect_film": 1.15}, "number_over_+0.8_eV": {"here": 7, "at_the_same_sites_in_the_perfect_film": 4}}, "rough_addition_to_the_shifts_beside_the_defect_if_it_were_alone,_with_no_background_or_free_carriers,_as_a_point_charge_in_the_film's_calculated_static_permittivity_eV": 0.5, "mean_seconds_for_one_hole_on_16_vCPUs,_with_the_last_two_starting_from_r²SCAN's_orbitals": {"the start in PBEsol": 180, "r²SCAN": 301, "LAK": 350, "HSE06": 1690}, "run_times": ["r²SCAN ground state, with core levels and field gradients, in VASP, 2 runs (167 to 168 atoms): 690 to 925 s each on 16 vCPUs (AMD EPYC, Intel Xeon).", "single points with a core hole in r²SCAN, then LAK, then HSE06, in VASP, 2 runs (167 atoms): 2,237 to 2,811 s each on 16 vCPUs (AMD EPYC, Intel Xeon).", "LAK ground state, with core levels and field gradients, in VASP (167 atoms): 982 s on 16 vCPUs (AMD EPYC).", "HSE06 ground state, with core levels and field gradients, in VASP (167 atoms): 2,645 s on 16 vCPUs (Intel Xeon)."]}